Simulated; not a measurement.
{"formula": "ScAl3N4", "space_group": "Cm", "property": "point defect", "of": {"defect": "Al on N's site", "site": ["N", "2a", 0.3007, 0, 0.2941]}, "method": {"name": "r²SCAN supercell at one k-point, searched from several starting structures in PBEsol, corrected for its size, and set against HSE06's band edges", "program": "VASP 6.6.1, with our DFT code for the band edges and the permittivity, and pydefect 0.10.1 for the correction", "known_error": "This sort of defect wasn't checked systematically, but donors' levels deeper than 0.1 eV were 0.4 eV from measured ones on average, and anion vacancies' 0.6 eV; formation energies were 0.5 eV off for Schottky and Frenkel pairs, nearly all in halides, and a like calculation of neutral oxygen vacancies was 0.8 eV off."}, "notes": ["The remaining notes are on the crystal's structure and ground state.", "The gap in r²SCAN is typically 20 to 30% too narrow, by our tests."], "caution": "Some of these results are doubtful; see the notes after them.", "values": {"host_band_gap_eV": 5.03, "stable_charges": null, "transition_levels": [{"charges": "+4/+2", "above_valence_band_eV": null, "below_conduction_band_eV": null}, {"charges": "+2/+1", "above_valence_band_eV": null, "below_conduction_band_eV": null}, {"charges": "+1/0", "above_valence_band_eV": null, "below_conduction_band_eV": null}, {"charges": "0/-1", "above_valence_band_eV": 3.43, "below_conduction_band_eV": 1.6}, {"charges": "-1/-2", "above_valence_band_eV": 4.07, "below_conduction_band_eV": 0.96}], "formation_energy_with_fermi_level_at_valence_band_top_eV": {"+4": null, "+3": null, "+2": null, "+1": null, "0": 5.98, "-1": 9.41, "-2": 13.47}, "formation_energy_with_fermi_level_in_mid_gap_eV": null, "growth_for_these_energies": {"favours_the_defect": "most", "chemical_potentials_from_elements_at_0_K_eV": {"Al": -0.21, "N": -3.06}, "in_equilibrium_with": ["the phases into which the crystal would decompose, in its place", "solid AlN from the Materials Project", "solid ScAl₃ from the Materials Project"]}, "opposite_growth": {"chemical_potentials_from_elements_at_0_K_eV": {"Al": -2.23, "N": -1.03}, "in_equilibrium_with": ["the phases into which the crystal would decompose, in its place", "N₂ gas at 1000 K and 1 bar", "solid ScN from the Materials Project"], "adds_to_formation_energy_eV": 4.05}, "unpaired_electrons": {"+4": 0, "+2": null, "+1": null, "0": 2, "-1": 1, "-2": 0}}, "structure": {"cell": {"a": 11.564, "b": 3.205, "c": 5.596, "beta": 118.94}, "sites": [["Sc", "2a", 0, 0, 0], ["Al", "2a", 0.2402, 0, 0.8994], ["Al", "2a", 0.4946, 0, 0.4882], ["Al", "2a", 0.7479, 0, 0.4151], ["N", "2a", 0.052, 0, 0.6956], ["N", "2a", 0.3007, 0, 0.2941], ["N", "2a", 0.5628, 0, 0.2479], ["N", "2a", 0.7946, 0, 0.7943]], "relaxed_in": "r²SCAN", "starting_structure": "an ordered model of a disordered alloy, made by putting other elements into a structure from the Materials Project or the Crystallography Open Database and relaxing it with the learned potential PET-OMat"}, "ground_state": {"method": "r²SCAN", "program": "our DFT code", "energy_above_hull_meV_per_atom": 157, "magnetic_order": "none"}, "notes_on_the_results": {"notes": ["Charges from +4 to −2 were calculated, in a supercell of 72 atoms whose images lie 9.6 Å apart. There, at one mean-value k-point, away from Γ, VASP relaxed 23 defect structures with PBEsol, and then, with r²SCAN, the best at each charge that the defect held. A relaxation stops, often at its first step in the second functional, once it is predicted to gain under 4 meV more in the first or 8 meV in the second, and that gain is counted. One that runs out of steps may have up to 50 meV left. The size correction (after Kumagai and Oba) uses a static permittivity of 9.0 to 10.9 by axis. Of three sites it is on the one that is lowest at a charge of −2, by 1.66 and 3.12 eV in PBEsol. Its other charges were started only there, and on another site its levels may differ. Of the four sites that N has, only three were calculated.", "Aligned by the mean electrostatic potential, HSE06's valence-band top lies 0.70 eV below r²SCAN's, and its conduction-band bottom 0.05 eV above r²SCAN's, whose gap is 4.28 eV with the supercell's settings. Unless it is said below, a deep level stays put while those edges move, so its depth changes by that edge's shift.", "At a charge of −2, it has 4 Al at 2.34 to 2.45 Å and 1 Sc at 2.88 Å, where N had 4 Al at 1.96 Å and 1 Sc at 3.04 Å, and one Al atom has moved 0.7 Å away from the defect's site. At a charge of −1, with one unpaired electron and 71% of the atoms' spin on three Al and two N, it has 4 Al at 2.37 to 2.49 Å and 3 Sc at 3.05 to 3.38 Å, where N had 4 Al at 1.96 Å and 1 Sc at 3.04 Å, and lies 0.3 Å off the site, and one Al atom has moved 0.8 Å away from the defect's site. At a charge of 0, with two unpaired electrons, it has 4 Al at 2.40 to 2.58 Å and 3 Sc at 3.22 to 3.39 Å, where N had 4 Al at 1.96 Å and 1 Sc at 3.04 Å, and lies 0.4 Å off the site, and one Al atom has moved 1.0 Å away from the defect's site. At a charge of +1, with one unpaired electron and 50% of the atoms' spin on one Al and two N, it has 1 N at 2.29 Å and 4 Al at 2.41 to 2.55 Å, where N had 4 Al at 1.96 Å, and lies 0.7 Å off the site, and one Al atom has moved 1.1 Å away from the defect's site. At a charge of +4, it has 3 N at 2.00 Å, where N had 4 Al at 1.96 Å, and lies 1.5 Å off the site, and one Al atom has moved 1.5 Å away from the defect's site.", "At a charge of +2 it or the atoms near it can rearrange, but the best such structure that was found didn't come out stable: it has 2 N at 2.07 to 2.10 Å, where N had 4 Al at 1.96 Å, and lies 1.2 Å off the site, and one Al atom has moved 1.8 Å away from the defect's site.", "These energies put the crystal 157 meV per atom above its competing phases of other formulas, so it is taken as level with them, which narrows the chemical potentials' range or fixes them.", "Where this defect's charge is +4, +3, +2 or +1, an atom has left its site, or a carrier lies some way off, so the defect has no clear centre. The size correction's point charge is then put at whichever of several places, among the defect's parts, makes the correction largest. One point charge describes so extended a defect only roughly, so those energies and their levels are less sure.", "The closed shell at a charge of +2 came out unstable beside a stable open one, from whose structure it wasn't started. So a lower form or spin of it may have been missed, and its energy and levels aren't settled. That charge may be the lowest in mid-gap, so the energy there isn't settled. A separate search, for the crystal's doping limits, found this defect lower at a charge of +5, +2 and +1, though perhaps on another site. So a stable charge or a level may be missing or wrong here.", "N₂ is taken as no richer than at 1000 K and 1 bar, and all else is at 0 K. With the Fermi level near enough to the valence-band top its energy is below zero, so it would form until it had pushed the Fermi level back. No growth is in equilibrium with so unstable a crystal. Its own atoms' chemical potentials are on average 0.16 eV higher than those that are used, and one element's may be several times that, which would shift the formation energies, but not the levels.", "The size correction reaches 3.6 eV, so the energy at a charge of +4 and +3 is less sure. No charge more positive than +4 was calculated, though it may reach one, so a level may be missing, and the formation energy too high. Each charge's spin was chosen in PBEsol, at a k-point that splits degenerate levels, so a higher one may be the true one. Only the nearest neighbours are listed, so longer bonds may be left out. HSE06 often makes so wide a gap too narrow, by a few tenths of an eV or, in the widest, by over 2 eV, so levels may lie further from one edge or both than is given, and one just inside the true gap may be missed. The edges' error also passes into the formation energies of charged states, and of those with a shallow or localised carrier.", "At one or more charges, the potentials at the distant atoms, on which the correction for the supercell's size is aligned, disagree among themselves. So that correction is unusually uncertain there, and the values that it's likeliest to spoil aren't given.", "At some charges this defect may have a lower structure than the one that is described here, on this site or another. So the values that this is likeliest to change aren't given, and the others are for the structures that were found."]}, "run_times": {"this_property": ["Our DFT code, r²SCAN single point (8 atoms, 96 k-points): 5 s on 4 vCPUs (AMD EPYC).", "Our DFT code, HSE06 single point with band energies (8 atoms, 72 k-points, bands at 6 k-points): 33 s on 16 vCPUs (AMD EPYC).", "Our DFT code, r²SCAN single point with band energies (8 atoms, 225 k-points, bands at 4 k-points): 9 s on 4 vCPUs (AMD EPYC).", "Our DFT code, r²SCAN DFPT Γ-point phonons, permittivity and Born charges with their ground state (8 atoms, 96 k-points, further k-points of its own for the field's response): 12 s on 16 vCPUs (AMD EPYC).", "pydefect, finite-size charge corrections, 26 runs: 2 to 4 s each on 4 vCPUs, summing to 61 s.", "Its runs, timed or not, include those on the perfect crystal, and any on an element, but not those behind its hull of competing phases."]}}